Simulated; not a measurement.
{"formula": "YCu8Ag3", "space_group": "R3m", "property": "Bader charges", "method": {"name": "r²SCAN, with Bader's analysis of the density", "program": "our DFT code", "known_error": "In our tests on over 100 crystals, our DFT code's and VASP's mean charges of an element differed by 0.01 e in the median, and by about 0.3 e at most, in perchlorates, where our DFT code's match a calculation with all the electrons."}, "notes": ["Sites are numbered by element in the order of the structure's list, and are given only where an element's atoms differ by 0.05 e or more.", "A Bader charge is not an oxidation state: in a salt it's usually smaller, and in an alloy it also counts how the atoms share the space.", "Our own script averages the atoms' charges, and gives any maximum of the density on a bond between two like atoms of a non-metal or metalloid to those atoms.", "Electrons between the atoms, as in an electride, count as an atom's unless the density has a maximum there."], "values": {"mean_charges_e": {"Y": 1.69, "Cu": -0.16, "Ag": -0.12}, "charges_of_unlike_sites_e": {"Cu1": -0.01, "Cu2": -0.34, "Cu3": -0.11, "Cu4": -0.21, "Ag1": -0.27, "Ag2": 0.02, "Ag3": -0.12}, "mean_basin_volumes_Å3": {"Y": 14.1, "Cu": 13.0, "Ag": 17.6}}, "structure": {"cell": {"a": 4.94, "c": 24.263}, "sites": [["Y", "3a", 0, 0, 0], ["Cu", "3a", 0, 0, 0.1872], ["Cu", "3a", 0, 0, 0.6882], ["Cu", "9b", 0.1656, 0.8344, 0.7726], ["Cu", "9b", 0.1675, 0.8325, 0.2682], ["Ag", "3a", 0, 0, 0.3816], ["Ag", "3a", 0, 0, 0.5005], ["Ag", "3a", 0, 0, 0.873]], "relaxed_in": "r²SCAN", "starting_structure": "a calculated one from the Alexandria database"}, "ground_state": {"method": "r²SCAN", "program": "our DFT code", "energy_above_hull_meV_per_atom": 50, "magnetic_order": "none"}, "run_times": {"this_property": ["Our DFT code, r²SCAN single point with Bader charges (12 atoms, 500 k-points): 73 s on 4 vCPUs (Intel Xeon)."]}}